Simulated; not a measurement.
{"formula": "Sc6BiP2Se3", "space_group": "C2/m", "property": "relaxed structure and formation energy", "method": {"name": "r²SCAN", "program": "dft", "known_error": "On compounds other than oxides and halides in our tests, it missed measured formation enthalpies by 0.06 eV per atom and volumes by 1.6% on average. Its competing phases and elements may have used any of our builds. Put on one zero, their energies agreed within 0.13 meV per atom in nine of ten, but about one magnetic run in fifty ended in another state."}, "notes": ["A learned potential took the relaxation's first steps, and DFT finished it. No distortion of lower symmetry was looked for, except any that an order of spins or orbitals brings, so the crystal may be unstable against one.", "The values with spin–orbit coupling rest on a further run, with no atom moved. All the others leave it out.", "The hull is built from a list of measured and predicted phases of these elements, in the same method. Most of those were relaxed by a learned potential and then loosely by DFT, which in a few left the potential's cell as it was.", "In our tests the cohesive energies of 22 transition metals missed by 0.4 eV per atom on average, and a compound carries its elements' errors in proportion.", "Without spin–orbit coupling, which lowers free atoms of Tl, Pb, Bi and Po, the cohesive energy is too high.", "The states at the Fermi level are averaged over about 0.1 eV.", "A label such as Sc1 counts that element's sites, in the structure's order.", "Our list of phases has no other structure of this formula, so none was compared."], "values": {"formation_energy_eV_per_atom": -1.635, "energy_above_hull_meV_per_atom": 55, "cohesive_energy_eV_per_atom": 5.04, "band_gap_eV": 0.0, "states_at_fermi_level_per_eV_per_atom": 0.37, "unenhanced_sommerfeld_coefficient_mJ_per_K2_per_mol_of_atoms": 0.88, "density_g_per_cm3": 5.12, "volume_Å3_per_atom": 21.03, "magnetic_order": "none", "formation_energy_with_spin_orbit_eV_per_atom": -1.631, "band_gap_with_spin_orbit_eV": 0.0, "states_at_fermi_level_with_spin_orbit_per_eV_per_atom": 0.38, "dimensions_of_bonding": 3, "is_polar": false, "nearest_neighbours_Å": {"Sc–P": 2.6, "Sc–Se": 2.68, "Sc–Bi": 2.86}, "neighbours": {"Sc1": "3 P (1 at 2.60 and 2 at 2.65 Å), 3 Se (2 at 2.87 and 1 at 2.90 Å) and 7 Sc (3 at 3.60, 2 at 3.66 and 2 at 3.75 Å) [ScP₃Se₃ octahedron, angles 85 to 94°]", "Sc2": "2 P at 2.63 Å, 3 Se (1 at 2.69 and 2 at 2.91 Å), 1 Bi at 2.92 Å and 3 Sc (1 at 3.60 and 2 at 3.66 Å)", "Sc3": "1 P at 2.60 Å, 3 Se (2 at 2.68 and 1 at 2.90 Å) and 2 Bi at 2.86 Å [ScPSe₃, with angles of 88, 93, 95 and 175°]", "Bi": "6 Sc (4 at 2.86 and 2 at 2.92 Å) [octahedron, angles 83 to 97°]", "P": "6 Sc (2 at 2.60, 2 at 2.63 and 2 at 2.65 Å)", "Se1": "6 Sc (4 at 2.68 and 2 at 2.90 Å)", "Se2": "6 Sc at 2.69 to 2.91 Å"}, "shortest_distances_of_other_pairs_Å": {"Bi–Bi": 3.87}, "lowest_mixture_of_other_formulas": [{"formula": "Sc2PSe", "space_group": "P6_3/mmc", "share_of_atoms": 0.583, "formation_energy_eV_per_atom": -1.861, "structure_is_by_analogy": true}, {"formula": "Sc6PSe5", "space_group": "C2/m", "share_of_atoms": 0.25, "formation_energy_eV_per_atom": -1.851, "structure_is_from": "Alexandria"}, {"formula": "ScBi", "space_group": "P6_3/mmc", "share_of_atoms": 0.167, "formation_energy_eV_per_atom": -0.85, "structure_is_from": "our own calculations"}], "energy_above_that_mixture_meV_per_atom": 55}, "structure": {"cell": {"a": 17.024, "b": 3.868, "c": 7.874, "beta": 103.23}, "sites": [["Sc", "4i", 0.1747, 0, 0.5727], ["Sc", "4i", 0.1755, 0, 0.1164], ["Sc", "4i", 0.4883, 0, 0.7279], ["Bi", "2a", 0, 0, 0], ["P", "4i", 0.3313, 0, 0.6607], ["Se", "2c", 0, 0, 0.5], ["Se", "4i", 0.3371, 0, 0.1655]], "relaxed_in": "r²SCAN", "before_relaxation": {"source": "a calculated one from the Alexandria database", "space_group": "C2/m", "cell": {"a": 17.062, "b": 3.87, "c": 7.887, "beta": 103.1}, "sites": [["Sc", "4i", 0.1747, 0, 0.5727], ["Sc", "4i", 0.1767, 0, 0.1167], ["Sc", "4i", 0.4873, 0, 0.7259], ["Bi", "2a", 0, 0, 0], ["P", "4i", 0.331, 0, 0.6607], ["Se", "2c", 0, 0, 0.5], ["Se", "4i", 0.3382, 0, 0.1655]]}}, "notes_on_the_results": {"notes": ["Through its 3 P and 3 Se, Sc1 shares edges with 12 Sc, and corners with 6 Sc (Sc–P/Se–Sc 172 to 180°). Through its 2 P and 3 Se, Sc2 shares edges with 8 Sc, and corners with 9 Sc (Sc–P/Se–Sc 94 to 175°). Through its 1 P and 3 Se, Sc3 shares edges with 5 Sc, and corners with 10 Sc (Sc–P/Se–Sc 93 to 180°). That count leaves out Bi.", "The formation energy is relative to hcp Sc (ferromagnetic in r²SCAN, unlike the real metal; the moments lower that metal by about 40 meV per Sc atom), rhombohedral Bi, black P (measured enthalpies usually start from red P or else from white P, which lies higher) and trigonal Se.", "No lower state came from starting with parallel spins."]}, "run_times": {"relaxation_and_ground_state": ["The learned potential PET-MAD, first guess at the structure, which DFT may not use (12 atoms): 15 s on 4 vCPUs (AMD EPYC).", "r²SCAN single point, 2 runs (12 atoms): 11 s (144 k-points, light settings) and 19 s (36 k-points, spin-polarised) on 4 vCPUs (AMD EPYC).", "r²SCAN single point, 3 runs (12 atoms): from 10 s (405 k-points) to 12 s (144 k-points, spin-polarised, light settings) on 16 vCPUs (AMD EPYC), summing to 33 s.", "r²SCAN relaxation (12 atoms, 160 k-points, 5 steps): 15 s on 16 vCPUs (AMD EPYC).", "r²SCAN single point with band energies (12 atoms, 200 k-points, bands at 282 k-points): 15 s on 16 vCPUs (AMD EPYC).", "r²SCAN single point with density of states (12 atoms, 80 k-points, 640-point k-mesh for the density of states): 13 s on 16 vCPUs (AMD EPYC).", "r²SCAN+SOC single point with density of states (12 atoms, 80 k-points, 640-point k-mesh for the density of states): 41 s on 16 vCPUs (AMD EPYC).", "Together these used 34 vCPU-minutes."]}}